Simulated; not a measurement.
{"material": "amorphous Sb₄₆Sn₁₄Te₂₁S₁₉", "family": "selector and phase-change alloys", "design": {"base": "Sb", "second": "Te", "second_percent": 21, "third": "Sn", "third_percent": 14, "fourth": "S", "fourth_percent": 19}, "nominal_atomic_percent": {"S": 19.0, "Sb": 46.0, "Sn": 14.0, "Te": 21.0}, "method": "One cell of this glass, which learned potentials quenched from the melt and DFT then relaxed. One cell's values scatter about the glass's. The melts were cooled under a load, which was chosen to bring six trial glasses near their measured densities. So fast a quench leaves more disorder than a real glass has, and the composition may really crystallise or unmix. The cells were relaxed in r²SCAN+rVV10 at one k-point, without spin, first by VASP and then more tightly by our DFT code, which moved this cell's atoms by up to 1.14 Å. The density, the neighbours, the spectrum and HSE06's levels are our DFT code's, of the cells as it left them. The moduli, the formation energy and any dielectric constant are VASP's, of the cells as VASP had left them. A cell counts as relaxed if no force is over 0.15 eV/Å. A learned potential proposes how the ions follow a strain or a field, and directions in which it slides are pinned. That can leave one cell's modulus a fifth too high. The moduli are Voigt's averages, an upper bound. Neighbours are counted within 0.4 Å of the sum of their covalent radii but not across four-membered rings, and their means are over the atoms. The mean bond length averages each kind of bond's median. The formation energy is from the elements' crystals and molecules, whose runs had their own cutoff and k-meshes, with no correction. The electrons' responses are plain r²SCAN's. The spectrum is our DFT code's, of independent electrons on a 2×2×2 mesh, with the empty bands raised by HSE06's shift. Tauc's line is fitted where α is 100,000 to 400,000 per cm. The index is at 1550 nm, from that spectrum alone. The index leaves out the defects' absorption, below the Tauc gap or under 0.25 eV in r²SCAN. A nearly gapless cell's index can be a fifth from the others'. In plain r²SCAN this cell's gap is 0.41 eV at Γ, but 0.24 eV on the spectrum's mesh, so a gap at Γ overstates its band gap.", "check_against_measurements": {"summary": "Against measurements on chalcogenide films and glasses, this method's mean error, and its root-mean-square error in a change, were: density 3% low and 4% (32 cases, and 1 with no value); Young's modulus 14% low and 20% (32 cases); index 7% high and 11% (18 cases); dielectric constant κ 4% high and 24% (8 cases, and 2 with no value); Tauc gap 22% low and 29% (27 cases). Over amorphous materials of all sorts, they were 1% high and 2% for 50 bond lengths, and 1% high and 13% for 53 coordination numbers. Between like materials the Tauc gap did no better than predicting no change. There were too few cases to judge dielectric constant κ. No formation energy or thermal conductivity was compared. The check didn't have our DFT code's relaxation, spectra and levels, so the errors with those are untested.", "properties": {"density": {"bar": "met", "least_change_taken_as_resolved": "10%"}, "Young's modulus": {"bar": "missed, with an error in a change of 20%, against a bar of 13% and 44% for predicting no change", "least_change_taken_as_resolved": "22%"}, "refractive index": {"bar": "missed, with an error in a change of 11%, against a bar of 3.5% and 22% for predicting no change", "least_change_taken_as_resolved": "13%"}, "mean bond length": {"bar": "missed, with an error in a change of 2.7% among films, against a bar of 2% and 22% for predicting no change", "least_change_taken_as_resolved": "4%"}, "mean coordination number": {"bar": "missed, with an error in a change of 13% (15% among films), against a bar of 10% and 69% for predicting no change", "least_change_taken_as_resolved": "17%"}}, "failed": {"Tauc gap, between like materials": "an error in a change of 29%, against a bar of 9% and 24% for predicting no change"}}, "atoms_in_the_cell": {"S": 19, "Sb": 46, "Sn": 14, "Te": 21}, "density_g_per_cm3": 5.597, "youngs_modulus_gpa": null, "mean_coordination": 2.82, "mean_bond_length_angstrom": 2.802, "formation_energy_ev_per_atom": -0.074, "refractive_index": 4.905, "tauc_gap_ev": 0.443, "bulk_modulus_gpa": null, "shear_modulus_gpa": null, "hse06_gap_between_levels_at_gamma_ev": 0.582, "failures": ["It gave no response to a field. As VASP had left it, its gap in r²SCAN is under 0.25 eV, which is too narrow for a finite field."], "structure_from_the_learned_potential": {"cubic_cell_side_angstrom": 14.525, "positions_angstrom": {"S": [[8.571, 7.329, 2.876], [4.898, 10.73, 7.128], [1.834, 12.793, 13.524], [13.816, 12.148, 1.807], [8.227, 3.554, 3.943], [11.55, 10.841, 8.55], [5.523, 9.328, 3.649], [10.423, 13.505, 6.213], [7.487, 8.427, 6.392], [9.176, 11.9, 13.385], [5.582, 5.864, 4.484], [7.136, 12.406, 5.255], [2.469, 14.134, 2.104], [9.716, 2.171, 10.008], [7.974, 12.181, 8.953], [7.736, 1.234, 7.087], [5.527, 1.049, 4.088], [9.31, 1.216, 13.404], [12.677, 10.537, 12.342]], "Sb": [[1.03, 5.222, 11.728], [14.386, 4.948, 4.189], [11.367, 8.176, 9.351], [8.23, 7.649, 8.626], [13.7, 8.746, 11.083], [2.802, 6.856, 13.396], [5.816, 12.693, 12.078], [4.449, 4.045, 14.442], [11.115, 9.024, 1.139], [3.89, 4.08, 10.709], [8.165, 10.712, 0.788], [13.333, 7.539, 7.295], [0.346, 14.183, 7.713], [4.347, 10.033, 9.403], [10.639, 3.31, 3.179], [12.947, 6.418, 12.636], [4.405, 10.925, 13.967], [7.321, 4.536, 0.481], [0.33, 13.233, 11.581], [2.55, 3.933, 6.526], [0.897, 5.073, 1.536], [7.733, 4.875, 12.171], [5.117, 1.384, 13.528], [3.803, 14.47, 5.465], [11.687, 12.004, 0.317], [14.516, 4.197, 7.858], [0.502, 14.279, 0.664], [13.154, 10.398, 6.709], [2.839, 7.136, 2.312], [3.974, 5.693, 8.318], [0.559, 10.473, 0.011], [13.879, 2.577, 10.252], [7.545, 1.629, 0.575], [7.056, 10.479, 10.585], [11.752, 6.009, 3.51], [1.636, 7.141, 5.0], [2.1, 11.255, 5.685], [1.503, 1.033, 3.924], [0.038, 13.254, 5.041], [12.312, 0.659, 8.581], [2.549, 10.049, 2.037], [6.306, 2.562, 11.17], [1.772, 1.174, 10.978], [12.64, 14.41, 13.082], [10.239, 3.416, 12.188], [0.43, 9.52, 3.992]], "Sn": [[9.471, 11.187, 6.946], [10.186, 10.184, 11.645], [11.737, 12.718, 4.203], [13.101, 2.922, 13.819], [6.111, 2.873, 5.853], [4.922, 8.007, 5.856], [8.514, 0.127, 11.118], [8.277, 9.627, 4.022], [5.921, 13.068, 7.516], [4.972, 11.89, 3.8], [6.047, 7.002, 2.15], [8.082, 5.913, 5.026], [9.629, 3.006, 7.545], [8.321, 0.142, 4.741]], "Te": [[11.195, 13.421, 10.858], [10.957, 6.407, 6.217], [3.211, 3.597, 2.419], [3.732, 12.702, 10.177], [7.436, 4.947, 8.28], [9.941, 7.816, 13.35], [10.023, 13.481, 2.079], [13.652, 2.011, 6.216], [13.521, 1.975, 2.092], [2.272, 9.44, 12.28], [6.451, 8.945, 13.812], [6.2, 12.704, 1.274], [11.695, 5.324, 10.198], [3.808, 1.72, 7.742], [1.52, 2.213, 13.576], [1.507, 6.793, 9.371], [11.36, 9.891, 4.308], [4.985, 6.57, 11.642], [10.599, 4.6, 0.663], [1.04, 11.067, 8.323], [13.734, 7.963, 0.92]]}}, "structure_relaxed_by_dft": {"cubic_cell_side_angstrom": 14.629, "positions_angstrom": {"S": [[8.541, 7.496, 3.023], [5.143, 11.073, 7.288], [1.796, 12.819, 13.75], [13.948, 12.263, 1.967], [8.082, 3.787, 3.668], [11.392, 10.863, 8.481], [5.599, 9.494, 3.848], [10.445, 13.698, 6.27], [7.691, 8.51, 6.588], [9.358, 11.885, 13.539], [5.564, 6.104, 4.747], [7.163, 12.725, 5.282], [2.443, 14.322, 2.184], [10.187, 2.088, 9.954], [8.123, 12.384, 9.078], [7.994, 1.468, 7.059], [5.709, 1.237, 4.147], [9.418, 1.36, 13.397], [12.767, 10.491, 12.348]], "Sb": [[0.927, 5.11, 11.866], [14.446, 4.871, 4.222], [11.202, 8.153, 9.349], [8.182, 7.7, 8.875], [13.758, 8.747, 11.033], [2.683, 6.804, 13.506], [6.021, 12.89, 12.225], [4.464, 4.092, 14.453], [11.189, 8.671, 1.097], [3.898, 4.13, 10.683], [8.375, 10.736, 0.85], [13.327, 7.744, 7.274], [1.259, 13.818, 8.108], [4.385, 10.388, 9.483], [10.506, 3.415, 3.305], [13.017, 6.452, 12.642], [4.623, 11.227, 14.173], [7.324, 4.639, 0.247], [0.324, 13.265, 11.814], [2.438, 3.843, 6.44], [1.172, 5.152, 1.666], [7.775, 4.953, 12.026], [5.222, 1.477, 13.389], [4.032, 0.045, 5.481], [11.833, 11.832, 0.469], [14.451, 3.998, 7.713], [0.363, 14.366, 0.879], [13.049, 10.577, 6.708], [2.856, 7.238, 2.743], [3.744, 5.674, 8.279], [0.553, 10.48, 14.503], [13.935, 2.406, 10.178], [7.598, 1.752, 0.383], [7.158, 10.694, 10.69], [11.87, 6.024, 3.489], [1.246, 7.214, 5.23], [2.108, 11.087, 5.512], [1.713, 1.079, 4.096], [0.396, 13.465, 5.397], [13.164, 0.147, 8.525], [2.506, 10.028, 1.962], [6.369, 2.654, 11.001], [1.604, 1.199, 11.385], [12.55, 14.104, 13.267], [10.402, 3.636, 11.904], [0.273, 9.613, 3.834]], "Sn": [[9.388, 11.433, 6.864], [10.261, 10.269, 11.64], [11.963, 13.167, 4.186], [12.598, 2.353, 14.324], [6.28, 3.033, 5.906], [5.078, 8.301, 6.133], [8.658, 0.253, 11.135], [8.427, 9.771, 4.177], [6.132, 13.417, 7.651], [5.012, 12.008, 3.896], [6.012, 7.086, 2.344], [8.123, 6.018, 5.144], [9.974, 3.207, 7.576], [8.538, 0.256, 4.785]], "Te": [[11.145, 13.325, 11.013], [11.053, 6.563, 6.111], [3.477, 3.604, 2.415], [3.907, 13.036, 10.368], [7.715, 4.992, 8.451], [9.883, 7.889, 13.389], [9.997, 13.371, 1.991], [13.203, 1.803, 6.247], [13.341, 1.655, 2.424], [1.932, 9.312, 12.227], [6.449, 9.08, 14.002], [6.343, 12.738, 1.319], [11.807, 5.352, 9.94], [3.789, 1.748, 7.747], [1.03, 2.507, 13.822], [1.26, 6.568, 9.328], [11.479, 10.208, 4.197], [4.808, 6.647, 11.626], [10.848, 4.492, 0.646], [1.148, 10.874, 8.236], [13.905, 7.777, 0.562]]}}, "structure_as_vasp_had_left_it": {"cubic_cell_side_angstrom": 14.609, "positions_angstrom": {"S": [[8.557, 7.484, 2.865], [5.193, 10.793, 7.265], [1.853, 12.809, 13.605], [13.819, 12.083, 1.906], [8.232, 3.752, 3.834], [11.533, 10.921, 8.616], [5.482, 9.429, 3.686], [10.474, 13.506, 6.2], [7.614, 8.46, 6.356], [9.287, 12.119, 13.319], [5.624, 5.996, 4.505], [7.192, 12.432, 5.269], [2.54, 14.217, 2.152], [9.764, 2.087, 10.154], [8.02, 12.464, 9.231], [7.914, 1.283, 7.051], [5.65, 1.043, 4.084], [9.47, 1.296, 13.664], [12.728, 10.527, 12.392]], "Sb": [[0.978, 5.423, 11.751], [14.435, 4.815, 4.104], [11.2, 8.113, 9.362], [8.015, 7.715, 8.679], [13.624, 8.806, 10.976], [2.702, 7.023, 13.465], [5.692, 12.849, 12.188], [4.517, 4.15, 14.493], [11.173, 9.048, 0.955], [3.971, 4.116, 10.809], [8.327, 11.043, 0.787], [13.256, 7.547, 7.43], [0.39, 14.084, 7.809], [4.492, 10.059, 9.47], [10.626, 3.298, 3.198], [12.952, 6.506, 12.614], [4.403, 11.081, 14.138], [7.353, 4.624, 0.446], [0.286, 13.156, 11.691], [2.567, 3.909, 6.634], [0.93, 5.105, 1.45], [7.808, 4.863, 12.216], [5.21, 1.483, 13.617], [3.955, 14.558, 5.5], [11.886, 12.114, 0.33], [14.579, 4.109, 7.951], [0.598, 14.456, 0.635], [13.106, 10.399, 6.774], [2.837, 7.143, 2.348], [4.017, 5.686, 8.405], [0.521, 10.548, 14.606], [13.848, 2.473, 10.325], [7.609, 1.739, 0.648], [7.104, 10.708, 10.811], [11.842, 5.957, 3.47], [1.59, 7.035, 5.009], [2.104, 11.175, 5.739], [1.646, 0.986, 4.022], [0.181, 13.274, 5.087], [12.403, 0.635, 8.513], [2.413, 10.061, 2.14], [6.39, 2.558, 11.185], [1.654, 1.005, 10.949], [12.73, 14.492, 13.178], [10.324, 3.409, 12.282], [0.319, 9.472, 4.127]], "Sn": [[9.422, 11.263, 7.108], [10.261, 10.397, 11.599], [11.811, 12.616, 4.185], [13.348, 3.186, 14.223], [6.288, 2.903, 5.793], [5.003, 8.129, 5.937], [8.634, 0.019, 11.426], [8.161, 9.867, 3.762], [6.039, 13.208, 7.617], [4.979, 12.003, 3.851], [6.06, 7.107, 2.124], [8.136, 6.077, 5.048], [9.832, 2.989, 7.729], [8.484, 0.042, 4.788]], "Te": [[11.346, 13.497, 10.931], [11.016, 6.253, 6.152], [3.186, 3.561, 2.33], [3.772, 12.751, 10.128], [7.562, 4.979, 8.176], [9.915, 7.965, 13.348], [10.04, 13.455, 2.012], [13.744, 1.991, 6.238], [13.599, 1.88, 2.183], [2.324, 9.572, 12.32], [6.514, 9.164, 13.989], [6.225, 12.868, 1.29], [11.668, 5.339, 10.189], [3.922, 1.703, 7.757], [1.627, 2.014, 13.588], [1.63, 6.935, 9.402], [11.049, 9.852, 4.596], [4.951, 6.625, 11.759], [10.786, 4.643, 0.668], [1.001, 11.066, 8.365], [13.802, 7.945, 0.713]]}}, "notes_on_the_results": {"why_null": "Values of youngs_modulus_gpa, bulk_modulus_gpa and shear_modulus_gpa that aren't known to be sound are left out."}, "run_times": ["melt and quench on a learned NEP in LAMMPS, and an anneal on PET-MAD-S 1.6, 6 runs (100 atoms): 900 to 1,447 s each on 4 vCPUs (AMD EPYC).", "r²SCAN+rVV10 relaxation in our DFT code, 6 runs (100 atoms): 83 to 310 s each on 8 vCPUs (AMD EPYC, Intel Xeon).", "r²SCAN optical spectrum and HSE06 levels in our DFT code, 6 runs (100 atoms): 139 to 177 s each on 16 vCPUs (AMD EPYC, Intel Xeon)."]}